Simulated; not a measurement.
{"formula": "Sc2Cu2Ag", "space_group": "P4/mbm", "property": "Bader charges", "method": {"name": "r²SCAN, with Bader's analysis of the density", "program": "our DFT code", "known_error": "In our tests on over 100 crystals, our DFT code's and VASP's mean charges of an element differed by 0.01 e in the median, and by about 0.3 e at most, in perchlorates, where our DFT code's match a calculation with all the electrons."}, "notes": ["A Bader charge is not an oxidation state: in a salt it's usually smaller, and in an alloy it also counts how the atoms share the space.", "Our own script averages the atoms' charges, and gives any maximum of the density on a bond between two like atoms of a non-metal or metalloid to those atoms.", "Electrons between the atoms, as in an electride, count as an atom's unless the density has a maximum there."], "values": {"mean_charges_e": {"Sc": 1.56, "Cu": -1.14, "Ag": -0.84}, "mean_basin_volumes_Å3": {"Sc": 11.4, "Cu": 19.5, "Ag": 24.1}}, "structure": {"cell": {"a": 7.139, "c": 3.371}, "sites": [["Sc", "4g", 0.1715, 0.6715, 0], ["Cu", "4h", 0.3763, 0.8763, 0.5], ["Ag", "2b", 0, 0, 0.5]], "relaxed_in": "r²SCAN", "starting_structure": "a calculated one from the Alexandria database"}, "ground_state": {"method": "r²SCAN", "program": "our DFT code", "energy_above_hull_meV_per_atom": 32, "magnetic_order": "none"}, "run_times": {"this_property": ["Our DFT code, r²SCAN single point with Bader charges (10 atoms, 500 k-points): 32 s on 4 vCPUs (AMD EPYC)."]}}